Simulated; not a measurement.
{"formula": "CeCu2Al5", "space_group": "Immm", "property": "electric field gradients and quadrupole couplings", "method": {"name": "r²SCAN", "program": "dft", "known_error": "These runs use the DFT code's usual PAW data, as the ground state did."}, "notes": ["The gradients are for atoms at rest. Vzz is the tensor's principal value of largest size. A coupling is the size of eQVzz/h, for the isotope's tabulated quadrupole moment Q (Stone, IAEA, INDC(NDS)-0833, 2021). A site's number counts its element's sites in the structure's order.", "Spin–orbit coupling is left out, which can move the gradients at and beside Ce. In our tests it moved some heavy elements' by next to nothing, and Bi's in Bi₂Se₃ by over half.", "The gradients are those of the magnetic state, whose order, uneven filling of the orbitals or slight distortion can give a site a gradient or an asymmetry that the structure's symmetry forbids. Where it makes a site's atoms differ, the largest is given. An NQR line leaves out the hyperfine field of that order, which would split it.", "The remaining notes are on the crystal's structure and ground state.", "r²SCAN leaves the 4f electron of trivalent Ce at the Fermi level, which can make an insulator a metal. A partly filled 4f shell has several states in r²SCAN, and a calculation can end in one that is up to 0.1 eV per atom above the lowest.", "r²SCAN can give a metal moments that are too large, or that the real one lacks, and can choose the wrong order."], "caution": "Some of these results are doubtful; see the notes after them.", "values": {"sites": {"Ce": {"Vzz_1e21_V_per_m2": null}, "Cu": {"Vzz_1e21_V_per_m2": 1.16, "asymmetry": 0.7, "Vzz_axis": "along b", "isotope": "63Cu", "quadrupole_coupling_size_MHz": 6.17, "highest_NQR_line_MHz": 3.33}, "Al1": {"Vzz_1e21_V_per_m2": -2.75, "asymmetry": 0.2, "isotope": "27Al", "quadrupole_coupling_size_MHz": 9.74, "highest_NQR_line_MHz": 2.9}, "Al2": {"Vzz_1e21_V_per_m2": -1.88, "asymmetry": 0.39, "isotope": "27Al", "quadrupole_coupling_size_MHz": 6.68, "highest_NQR_line_MHz": 1.95}}}, "structure": {"cell": {"a": 4.012, "b": 7.096, "c": 9.683}, "sites": [["Ce", "2a", 0, 0, 0], ["Cu", "4j", 0.5, 0, 0.2557], ["Al", "2d", 0.5, 0, 0.5], ["Al", "8l", 0, 0.1886, 0.3482]], "relaxed_in": "r²SCAN", "starting_structure": "a calculated one from the Alexandria database"}, "ground_state": {"method": "r²SCAN", "program": "dft", "energy_above_hull_meV_per_atom": 0, "magnetic_order": "ferromagnetic", "kind_of_order_is_decided_in_this_method": false}, "notes_on_the_results": {"notes": ["In 10²¹ V/m², Vzz comes out as +8.92 (asymmetry 0.33) at Ce. That isn't given as a value, since the f shell may be partly filled, and this calculation can't be relied on for which of its orbitals are filled.", "By Löwdin's projections in the DFT code, Cu's d orbitals hold 9.68 electrons, and dxy + dx²−y² − (dxz + dyz)/2 − dz² is +0.01, with z along the axis of Vzz. These counts move charge from anions to cations, so they compare only between sites with like neighbours, and to about 0.03 electron. A positive imbalance makes Vzz more positive, but uneven p orbitals, which aren't counted, often outweigh it.", "At Al1 and Al2, a coarser mesh of k-points may change the gradient by up to a quarter, or by 0.04 × 10²¹ V/m² where it is small.", "The remaining notes are on the crystal's structure and ground state.", "The magnetic order is undecided, since the lowest states are too close to rank with confidence.", "The magnetic order is in doubt, since the runs that ranked the orders may have filled the orbitals differently."]}, "run_times": {"this_property": ["r²SCAN single point with electric field gradients, 3 runs (8 atoms, 2,880 k-points, spin-polarised): 51 s to 1.9 min each on 16 vCPUs (Intel Xeon), summing to 3.9 min.", "r²SCAN search for the lowest filling of the orbitals with electric field gradients (8 atoms, 2,880 k-points, spin-polarised): 4.9 min on 16 vCPUs (Intel Xeon).", "r²SCAN single point with electric field gradients on a coarser k-mesh as a check, 3 runs (8 atoms, 1,536 k-points, spin-polarised): 1.9 to 4.2 min each on 4 vCPUs (Intel Xeon), summing to 8.7 min.", "r²SCAN search for the lowest filling of the orbitals with electric field gradients on a coarser k-mesh as a check (8 atoms, 1,536 k-points, spin-polarised): 8.4 min on 4 vCPUs (Intel Xeon).", "r²SCAN single point (8 atoms, 640 k-points, spin-polarised): 42 s on 16 vCPUs (Intel Xeon).", "Together these used 3.7 vCPU-hours."]}}